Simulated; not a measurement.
{"formula": "Hf2V3Ir", "space_group": "R-3m", "property": "phonon-limited electrical resistivity", "method": {"name": "Harmonic phonons and their coupling to the electrons by linear response in PBEsol, with spin–orbit coupling, and then the Boltzmann equation, whose result our own script scales to the converged plasma energy", "program": "dft", "known_error": "In our tests on 16 heavy metals it gave 0.6 to 1.3 times the measured resistivities, and typically 0.85 times."}, "notes": ["Its metals are perfectly ordered here, and a real alloy of them may not be. The resistivity is the ordered model's. Scattering by disorder is left out, and can far outweigh the phonons', so the disordered alloy's may be many times higher.", "The mesh of phonons stands for a supercell 12 Å wide. The electrons' smearing of 0.4 eV, with which the phonons were calculated, can hide a weak charge-density wave. For the sums over the Fermi surface, the phonons and their coupling were interpolated onto a much denser mesh.", "The resistivity that is given without an axis is the inverse of the conductivity's mean over directions, the mean free path is a mean too, and the plasma energy a root mean square.", "In our tests on 19 superconductors, which were without spin–orbit coupling, λ in PBEsol missed the value inferred from experiment by a factor of 1.4 on average.", "It's in PBEsol since we don't run r²SCAN's linear response with spin–orbit coupling."], "caution": "Some of these results are doubtful; see the notes after them.", "values": {"resistivity_300K_microohm_cm": 23, "resistivity_by_axis_300K_microohm_cm": {"a": 25, "c": 21}, "resistivity_rise_300K_percent_per_K": 0.38, "resistivity_77K_microohm_cm": 2.7, "resistivity_of_8nm_wire_along_best_of_three_axes_300K_microohm_cm": 37, "current_weighted_mean_free_path_300K_nm": 9.1, "drude_lifetime_300K_fs": 21, "electronic_thermal_conductivity_by_wiedemann_franz_300K_W_per_m_K": 31, "plasma_energy_eV": 3.1, "plasma_energy_by_axis_eV": {"a": 3.0, "c": 3.3}, "root_mean_square_fermi_speed_1e6_m_per_s": 0.35, "states_of_both_spins_at_fermi_level_per_eV_per_atom": 0.5, "electron_phonon_coupling_lambda": 0.21, "transport_electron_phonon_coupling": 0.21, "phonon_energy_below_which_half_of_the_transport_coupling_lies_meV": 28, "phonon_energy_below_which_half_of_the_resistivity_at_77K_lies_meV": 17}, "structure": {"cell": {"a": 5.135, "c": 12.724}, "sites": [["Hf", "6c", 0, 0, 0.375], ["V", "9d", 0.5, 0, 0.5], ["Ir", "3a", 0, 0, 0]], "relaxed_in": "r²SCAN", "starting_structure": "a calculated one from the Alexandria database"}, "ground_state": {"method": "r²SCAN", "program": "dft", "energy_above_hull_meV_per_atom": 0, "magnetic_order": "none"}, "notes_on_the_results": {"notes": ["The values aren't for the structure given, but for the one to which it relaxes again in PBEsol without spin–orbit coupling, where its volume is 2.2% smaller.", "In μΩ cm, the resistivity is 1207 times the transport coupling, λ_tr, over the square of the plasma energy in eV, times 0.93 for how fully 300 K excites the phonons, and times 0.99 for the rest: the current favours the states that scatter least, and the bands change within kT of the Fermi level. The rise with temperature and the value at 77 K are by Ziman's formula, which at 77 K lay 10 to 80% above the full Boltzmann equation in our tests.", "The wire is a square one along c, the best of three directions at right angles, whose walls scatter every electron diffusely. Wires in other directions may differ: in our two tests on cubic metals, they gave up to 7% more in NiAl, and about twice as much in ReO₃.", "The mean free path isn't scaled to the converged plasma energy, and its convergence with the mesh for the Fermi surface wasn't checked. With an eighth of the points on the mesh for the Fermi surface, the resistivity comes out within 1%, and the wire's differs by 1%. The full mesh's density of states is within 3% of the converged one. The phonons' own mesh wasn't refined. At q = (0, 0, 1.5) and q = (0.5, 0, 0.5) in the reciprocal axes of the cell that is given, where a distortion would double the primitive cell, the phonons are merely interpolated, so an instability there could be missed."]}, "run_times": {"this_property": ["PBEsol single point, 2 runs (6 atoms): 5 s (98 k-points) and 16 s (1,024 k-points) on 4 vCPUs (Intel Xeon).", "PBEsol relaxation (6 atoms, 432 k-points, 6 steps): 14 s on 4 vCPUs (Intel Xeon).", "PBEsol+SOC DFPT electron–phonon coupling with its ground state, Boltzmann resistivity and Eliashberg equations (6 atoms, 432 k-points, 16-point q-mesh, 8,192-point fine k- and q-mesh): 2.2 h on 60 vCPUs (Intel Xeon).", "Together these used 133 vCPU-hours."]}}